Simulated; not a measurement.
{"formula": "CaZn2Si2", "space_group": "I4/mmm", "property": "Seebeck coefficient against doping and temperature", "of": {"carriers": "electrons"}, "method": {"name": "Boltzmann equation at a constant relaxation time, on HSE06's bands with spin–orbit coupling, as our own script fitted them to its levels and r²SCAN's", "program": "The DFT code and BoltzTraP2 26.3.1", "known_error": "In our tests on five undoped semimetals at 300 K, it had the wrong sign in two, and missed the measured coefficients by 8 to 79 μV/K, while it gave another, Fe₂VAl, a false gap of about 1 eV. In later tests with the DFT code on ScAs and WSi₂, whose bands overlap by over 1 eV, it had the right signs, and missed their small coefficients by up to 7 μV/K. Our only test on a doped crystal whose bands overlap by over 0.1 eV in r²SCAN was Cu₃SbSe₄, which is really a semiconductor, and there it missed measured coefficients by up to 370 μV/K."}, "notes": ["Each mass is that of one parabolic band with as many electrons and the same conductivity or Seebeck coefficient. Those are of the electrons alone, and count the undoped crystal's own among them.", "The values without an axis are for grains of all orientations side by side.", "While one sign of carrier conducts, the coefficient depends on how the relaxation time changes with energy, and not on its length. The second set of values has scattering in proportion to the density of states, which in doped crystals missed measurements by more, nearly always falling short, and sometimes had the wrong sign. Among undoped semimetals it had the measured sign in CoSi, NbP, NbAs, TaAs and ScAs, but on r²SCAN's bands not in Fe₂VAl.", "Doping only moves the Fermi level in the static crystal's bands, which is crude at 10²¹ per cm³. Phonon drag and polarons are left out, and whether the crystal can be so doped or so heated isn't calculated."], "caution": "Some of these results are doubtful; see the notes after them.", "values": {"seebeck_coefficient_microvolt_per_K": null}, "structure": {"cell": {"a": 4.204, "c": 10.121}, "sites": [["Ca", "2a", 0, 0, 0], ["Zn", "4d", 0, 0.5, 0.25], ["Si", "4e", 0, 0, 0.3844]], "relaxed_in": "r²SCAN", "starting_structure": "a calculated one from the Materials Project"}, "ground_state": {"method": "r²SCAN", "program": "dft", "energy_above_hull_meV_per_atom": 10, "magnetic_order": "none"}, "notes_on_the_results": {"notes": ["The fit to HSE06's levels misses by more than our check allows. The interpolation misses further points by about 19 meV, which is more than our check allows. So the figures are only a guide, and aren't counted as this crystal's values.", "The bands are r²SCAN's, corrected by a fit to HSE06's own levels at 100 k-points. Near the edges the fit misses a point that is left out of it by about 86 meV, on average.", "The bands have an overlap of 1.23 eV, against an overlap of 1.20 eV in r²SCAN with spin–orbit coupling. A narrow gap or an overlap can change much with the method, and these results with it.", "Within 0.3 eV of their bottom, the conduction bands have minima at a point near k = (0, 0, 0.25) (2 valleys). Here k is in the reciprocal axes of the conventional cell. Near the conduction band's bottom the fit misses one of HSE06's own levels by 31 meV, so a valley there may be only the fit's, and the electrons' masses and coefficients may be well off. Valleys with a barrier of under 15 meV between them count as one.", "BoltzTraP2 interpolated the bands from 818 k-points that symmetry leaves distinct, and misses further points in and around the overlap by about 19 meV.", "If the real crystal has a gap, even HSE06 may leave it too narrow or closed, since the structure was relaxed without one, which can move the bonds that set it.", "The undoped crystal's own electrons and holes change the coefficient by 10 μV/K or more up to 10²¹ per cm³ at 300 K, up to 10²¹ at 600 K and up to 10²¹ at 900 K, and the second set's often at heavier doping and lower temperature too. Those values, of which some even have their sign reversed, hang on the overlap, and on giving electrons and holes the same relaxation time.", "The undoped values hang on the overlap, and the coefficient above all on the assumption that electrons and holes have the same relaxation time.", "No doping that was calculated gives the coefficient the carriers' own sign, so they have no power factor."]}, "run_times": {"this_property": ["r²SCAN+SOC single point with band energies, 7 runs (5 atoms, 576 k-points): from 7 s (bands at 48 k-points) to 20 s (bands at 263 k-points) on 16 vCPUs (AMD EPYC), summing to 91 s.", "r²SCAN+SOC single point with band energies (5 atoms, 576 k-points, bands at 12 k-points): 13 s on 4 vCPUs (AMD EPYC).", "Gaussian-process model of a hybrid's correction to the bands, 5 runs: 1 to 2 s each on 4 vCPUs (AMD EPYC), summing to 8 s.", "HSE06+SOC single point with band energies, 4 runs (5 atoms, 75 k-points, light settings): from 3.6 min to 4.9 min (both of those: bands at 20 k-points) on 16 vCPUs (AMD EPYC), summing to 17 min.", "BoltzTraP2, band interpolation and Boltzmann transport (5 atoms, 6 bands, 818 irreducible k-points): 38 s on 4 vCPUs (Intel Xeon).", "BoltzTraP2, band interpolation and search for valleys (5 atoms, 6 bands, 818 irreducible k-points): 35 s on 4 vCPUs (Intel Xeon).", "Together these used 4.9 vCPU-hours."]}}